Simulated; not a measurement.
{"material": "amorphous HfSiO₄", "defect": "As in place of Si", "method": "These results are calculated by density functional theory, in the hybrid HSE06 unless a key names another functional. The film is modelled by 6 periodic cells, with no surface, which were chosen from 8 for a low energy, a wide gap and few dangling bonds. First the learned potential PET-MAD-S 1.6 quenched them from the melt at about 70 K/ps, with springs to keep hot anions from pairing. r²SCAN then aged each by keeping whichever of over 100 local disturbances lowered it, and r²SCAN+rVV10 relaxed it to zero stress. Plain r²SCAN then relaxed its atoms once more. Each site is a random Si atom of a cell. The film only relaxes about the defect, and isn't melted or annealed with it, so an impurity that was there during growth may be bonded otherwise. Our plane-wave PAW DFT code relaxed each charge at fixed volume and spin, first in r²SCAN (500 eV) from distorted starts and from the neighbouring charges' structures, and then in HSE06 (450 eV) from the best of those, at Γ. Spin–orbit coupling and zero-point motion are left out. Charged cells have Kumagai and Oba's correction, and vertical levels that of Gake et al., both in our own code, with the film's dielectric constants from perturbation theory in r²SCAN, at Γ in one to three of its cells.", "known_error": "In our tests, mostly on vacancies, H and main-group guests in oxides and nitrides, a site's thermodynamic level in HSE06 moved by 0.05 eV in VASP at the same structures (root mean square), by 0.2 in a cell four times as large, and by 0.2 with 60% more starts, which moved a mean of six sites by 0.1. Most hardly moved, and a few by 1 eV or more. Those starts moved HSE06's vertical levels by 0.4 eV, and formation energies in both HSE06 and r²SCAN by 0.2, apart from two sites in Si₃N₄. Where we compared them, HSE06's gaps of such cells lay from about 1.5 eV under measured ones (SiO₂ and AlN) to about 1 over (Nb₂O₅), so whether a level near an edge is in a real film's gap isn't settled.", "check_against_measurements": "In HSE06, eleven vertical levels in amorphous oxides were 0.9 eV from measured absorption, photoemission and detrapping energies (root mean square), which misses our bar of 0.6, though an absorption also has the attraction that these leave out. The error in a change was 1.2 eV, against 2.1 for predicting none. HSE06's thermodynamic levels in two silicate glasses failed against redox potentials in melts: under 80% of pairs were in order, and changes were worse than predicting none. A melt compensates each charge and these cells don't, and the errors follow the defect's charge, by about 1 eV for each unit.", "definitions": "A level is the Fermi level at which two relaxed charges are equal in energy, whatever barrier lies between them. A vertical level keeps the atoms of its first charge, and has no attraction between electron and hole. Each method's edges are its own highest filled and lowest empty levels of the same cell with nothing added. They can be tail states, and they and the film's own traps can lie on the miscoordinated atoms that a fast quench leaves. U is the level at which a charge gains an electron less that at which it loses one. It is given only at sites where every carrier is on or beside the defect, and the spin on the As changes in both steps with no bond between anions made or broken, so its mean needn't be the difference of the mean levels. A carrier counts as spread if under about half of it lies in a sphere of 15 atoms' volume. So small a cell can't hold a shallow, hydrogen-like state. A state with no unpaired electron is spin-restricted. Each method has its own state of each charge, which is the lowest that it found, except that one with a spread carrier has to be 0.7 eV lower to count, and one with a carrier trapped elsewhere 0.5 eV. Charges that weren't tried can be lower, as the film itself can trap further carriers. A bond is any contact within 0.45 Å of the covalent radii's sum that no third atom bridges at over 80°. Formation energies have the Fermi level at the method's own valence edge, and exchange atoms with black As and Si. They leave out what the glass itself gained, where undoing the defect shows a gain. If the As held all the change, its formal valence would be the charge plus 4. An atom's spin or share is that in its Voronoi cell.", "charges_tried": ["+1", "0", "−1"], "site": "6 of 6", "place_angstrom": [2.75, 6.85, 0.89], "bonds_of_the_Si_that_was_there_in_r2scan": "O at 1.60, O at 1.60, O at 1.62, O at 1.67 Å", "the_host_cells_atoms_by_number_of_bonds_in_r2scan": {"Hf": {"5": 3, "6": 12, "7": 3}, "O": {"2": 36, "3": 36}, "Si": {"4": 18}}, "structure_before_relaxing_made_from_the_r2scan_host": {"lattice_angstrom": [[11.503, -0.005, 0.246], [-0.005, 11.708, -0.087], [0.246, -0.087, 11.244]], "positions_angstrom": {"Hf1": [4.73, 9.12, 5.4], "Hf2": [11.22, 11.03, 1.56], "Hf3": [3.26, 10.63, 8.06], "Hf4": [6.1, 2.56, 10.02], "Hf5": [11.15, 4.14, 5.41], "Hf6": [0.31, 0.24, 9.45], "Hf7": [7.0, 9.18, 3.42], "Hf8": [7.96, 3.81, 1.02], "Hf9": [5.01, 0.48, 4.88], "Hf10": [8.44, 10.36, 5.98], "Hf11": [10.75, 2.57, 1.66], "Hf12": [3.76, 6.9, 3.51], "Hf13": [0.2, 5.58, 2.58], "Hf14": [6.19, 4.19, 4.73], "Hf15": [1.15, 3.53, 7.86], "Hf16": [9.31, 4.44, 9.1], "Hf17": [8.78, 1.14, 3.91], "Hf18": [2.84, 3.65, 4.81], "O19": [5.08, 11.12, 8.54], "O20": [7.39, 2.62, 5.31], "O21": [8.07, 10.08, 10.47], "O22": [9.92, 3.2, 11.4], "O23": [4.56, 1.51, 2.3], "O24": [4.51, 2.45, 4.93], "O25": [8.38, 10.76, 4.04], "O26": [1.13, 10.72, 4.95], "O27": [1.14, 11.14, 7.56], "O28": [5.47, 7.88, 3.83], "O29": [8.85, 7.53, 6.06], "O30": [4.18, 7.17, 1.52], "O31": [2.45, 2.82, 10.64], "O32": [10.13, 10.99, 9.15], "O33": [10.37, 10.15, 6.42], "O34": [10.85, 6.95, 7.58], "O35": [1.98, 6.53, 2.33], "O36": [0.61, 4.25, 0.92], "O37": [5.68, 4.45, 6.58], "O38": [0.27, 2.0, 8.65], "O39": [9.81, 2.66, 5.28], "O40": [4.0, 8.75, 7.37], "O41": [4.64, 1.43, 10.72], "O42": [2.02, 6.72, 7.61], "O43": [6.63, 2.12, 0.71], "O44": [2.31, 2.56, 3.18], "O45": [0.53, 8.11, 9.31], "O46": [8.84, 2.58, 2.45], "O47": [6.76, 9.24, 5.72], "O48": [8.51, 5.93, 8.13], "O49": [2.34, 0.88, 1.07], "O50": [6.34, 3.58, 2.67], "O51": [1.36, 5.11, 4.4], "O52": [9.48, 10.23, 1.32], "O53": [10.56, 0.79, 2.93], "O54": [6.78, 1.02, 3.3], "O55": [6.97, 9.44, 1.51], "O56": [10.72, 6.71, 1.57], "O57": [3.85, 10.98, 6.02], "O58": [3.78, 7.14, 5.62], "O59": [7.65, 5.52, 4.67], "O60": [10.01, 5.72, 10.44], "O61": [7.64, 3.94, 10.27], "O62": [2.98, 5.41, 11.24], "O63": [4.44, 6.16, 8.07], "O64": [8.8, 0.68, 6.1], "O65": [1.87, 8.01, 0.22], "O66": [6.29, 0.24, 6.39], "O67": [1.07, 8.8, 6.71], "O68": [2.98, 0.01, 3.55], "O69": [2.47, 0.39, 9.62], "O70": [3.12, 4.03, 7.05], "O71": [11.27, 0.98, 0.4], "O72": [0.74, 10.19, 10.8], "O73": [3.01, 9.03, 3.99], "O74": [6.84, 1.36, 8.74], "O75": [4.89, 3.74, 9.03], "O76": [7.73, 10.74, 7.99], "O77": [4.26, 5.01, 4.05], "O78": [1.16, 2.95, 5.82], "O79": [8.34, 5.67, 1.42], "O80": [8.46, 7.83, 3.58], "O81": [10.28, 5.95, 4.47], "O82": [1.17, 4.69, 9.47], "O83": [10.96, 4.36, 7.49], "O84": [5.42, 10.47, 3.91], "O85": [8.8, 7.98, 0.19], "O86": [8.98, 8.61, 8.41], "O87": [11.08, 3.72, 3.33], "O88": [8.7, 2.96, 7.78], "O89": [1.09, 10.15, 2.43], "O90": [2.82, 9.36, 9.46], "Si91": [2.98, 1.28, 2.51], "Si92": [8.6, 2.3, 6.36], "Si93": [3.53, 7.18, 7.22], "Si94": [1.56, 8.88, 10.3], "Si95": [0.46, 10.25, 6.33], "Si96": [6.07, 2.03, 2.23], "Si97": [6.41, 0.03, 7.99], "Si98": [9.26, 7.24, 7.6], "Si99": [3.07, 1.34, 10.81], "Si100": [0.71, 7.64, 7.78], "Si101": [1.84, 4.31, 10.87], "Si102": [9.43, 6.55, 0.59], "Si103": [4.55, 4.57, 7.71], "Si104": [8.79, 6.67, 4.64], "Si105": [8.82, 10.08, 9.07], "Si106": [8.27, 9.43, 0.6], "Si107": [2.06, 10.32, 3.7], "As108": [2.75, 6.85, 0.89]}}, "gap_in_hse06_ev": 5.85, "gap_in_r2scan_ev": 4.68, "levels": [{"charges": "+1/0", "above_valence_edge_in_hse06_ev": 3.19, "below_conduction_edge_in_hse06_ev": 2.67, "above_valence_edge_in_r2scan_ev": 2.24}, {"charges": "0/−1", "above_valence_edge_in_hse06_ev": 1.87, "below_conduction_edge_in_hse06_ev": 3.98, "above_valence_edge_in_r2scan_ev": 1.08}, {"charges": "+1/−1", "above_valence_edge_in_hse06_ev": 2.53, "below_conduction_edge_in_hse06_ev": 3.32, "above_valence_edge_in_r2scan_ev": 1.66}], "vertical_levels": [{"from_charge": "0", "to_charge": "+1", "above_valence_edge_in_hse06_ev": 0.67, "below_conduction_edge_in_hse06_ev": 5.18}, {"from_charge": "0", "to_charge": "−1", "above_valence_edge_in_hse06_ev": 4.74, "below_conduction_edge_in_hse06_ev": 1.12}, {"from_charge": "−1", "to_charge": "0", "above_valence_edge_in_hse06_ev": 0.27, "below_conduction_edge_in_hse06_ev": 5.59}], "u_by_charge_in_hse06_ev": {"0": -1.31}, "states_in_hse06": [{"charge": "+1", "unpaired_electrons": 0, "lowest_of_the_charges_tried_at_fermi_levels": "below 2.53 eV", "formation_energy_in_r2scan_ev": 3.88, "correction_included_in_hse06_ev": 0.28, "bonds_of_the_added_As": "O at 1.65, O at 1.67, O at 1.68, O at 1.71 Å", "unpaired_electrons_tried_in_either_method": [0], "starts": {"HSE06": 1, "r²SCAN": 8}, "largest_force_ev_per_angstrom": 0.042, "relaxed_positions_of_atoms_that_moved_over_0.15_angstrom": {"O30": [4.22, 7.31, 1.45], "O65": [1.67, 7.95, 0.19]}}, {"charge": "0", "unpaired_electrons": 1, "carriers": "on or beside the defect", "formation_energy_in_r2scan_ev": 6.12, "bonds_of_the_added_As": "O at 1.75, O at 1.76, O at 1.83, O at 1.86 Å", "atoms_with_most_spin": [{"atom": "As108", "spin": 0.4}, {"atom": "O30", "spin": 0.23, "from_the_added_atom_angstrom": 1.8, "bonds": "As at 1.76, Hf at 2.05 Å"}, {"atom": "O65", "spin": 0.23, "from_the_added_atom_angstrom": 1.9, "bonds": "Si at 1.61, As at 1.86 Å"}], "unpaired_electrons_tried_in_either_method": [1], "starts": {"HSE06": 1, "r²SCAN": 11}, "largest_force_ev_per_angstrom": 0.037, "relaxed_positions_of_atoms_that_moved_over_0.15_angstrom": {"O27": [1.17, 10.98, 7.61], "O30": [4.44, 6.98, 1.63], "O35": [2.09, 6.61, 2.21], "O45": [0.45, 8.31, 9.09], "O62": [3.16, 5.22, 11.27], "O65": [1.41, 7.78, 0.11], "O67": [1.02, 8.72, 6.49], "O90": [2.84, 9.28, 9.59], "As108": [2.98, 6.94, 0.65]}}, {"charge": "−1", "unpaired_electrons": 0, "carriers": "on or beside the defect", "lowest_of_the_charges_tried_at_fermi_levels": "above 2.53 eV", "formation_energy_in_r2scan_ev": 7.2, "correction_included_in_hse06_ev": 0.04, "bonds_of_the_added_As": "O at 1.72, O at 1.80, O at 1.84 Å", "unpaired_electrons_tried_in_either_method": [0, 2], "starts": {"HSE06": 1, "r²SCAN": 27}, "largest_force_ev_per_angstrom": 0.019, "relaxed_positions_of_atoms_that_moved_over_0.15_angstrom": {"Hf12": [3.62, 6.92, 3.42], "O35": [1.78, 6.86, 2.77], "O62": [3.2, 5.2, 11.37], "O65": [1.88, 7.78, 0.14], "O66": [6.2, 0.42, 6.53], "O74": [6.93, 1.26, 8.92], "O82": [1.33, 4.66, 9.51], "As108": [3.53, 6.98, -0.06]}}]}